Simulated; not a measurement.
{"subject": "Diffusion of one Al adatom at an A step (with a square microfacet), with Ge in every second site of its edge, of Al(111)", "series": ["Al adatoms at an A step (with a square microfacet) of Al(111), with a solute in its edge, in which the solute changes"], "substrate": "The cell has Al₇₈Ge₂ and one adatom, in 11.28 × 11.63 Å at 90°, and is 24.7 Å high. It was cut from the fcc crystal (a = 3.990 Å in r²SCAN+rVV10), with close-packed rows along x, and its lowest 40 atoms are held. The slab is the vicinal (3 2 2) face, whose straight steps have no kinks and lie only four or five rows apart. The added element's arrangement is a chosen model, and wasn't compared with others, such as mixed, clustered or misfitted ones. The clean slab was relaxed in each semilocal method, also from one random shake, which found nothing lower by over 0.02 eV. No other reconstruction was tried, whatever the real face does.", "method": {"r²SCAN+rVV10": "Plane-wave PAW in the DFT code, with a cutoff of 450 eV (the middle of a smooth one), 3 × 3 k-points centred on Γ, Gaussian smearing of 0.15 eV extrapolated to zero, and a dipole correction. Sites and saddles were run without spin, unless a test of each found a lower magnetic state. Each site and saddle is converged to 0.03 eV/Å on DFT's own forces, and each saddle's DFT curvature along its path is negative or nearly zero, unless a doubt says otherwise. Forces had an SCF tolerance of 1e-6 eV an atom, which is looser than the default. Each energy had the default, and the program's search for lower electronic states.", "PBEsol": "Converged in the same way at its own lattice constant (+0.6%), with a cutoff of 420 eV. Its points began at r²SCAN+rVV10's, and it had no search of its own for other sites or paths.", "RPBE": "Converged in the same way at its own lattice constant (+1.9%), with a cutoff of 420 eV. Its points began at r²SCAN+rVV10's, and it had no search of its own for other sites or paths.", "search": "The learned potential PET-MAD-S v1.6.0, corrected to this case's 56 r²SCAN+rVV10 points, proposed the structures. From 24 unlike places it found 6 sites and traced 13 paths between sites, and 4 exchanges with one surface atom, of which DFT followed the lowest if it came within about 0.6 eV of the hops. Every energy here is DFT's, but which sites a saddle joins, and the stability of each point in other directions, rest on that corrected potential.", "left_out": "The energies have no zero-point or thermal part, and no spin–orbit coupling. The cell is neutral, and the surface has no defects but those named."}, "known_errors": ["Against 5 measured barriers along steps, r²SCAN+rVV10's median error is 35% (0.27 eV), and against 10 measured Ehrlich–Schwoebel barriers it is 0.15 eV (120% of their mean size), with 0.68 eV the worst. PBEsol's are 39% and 136%, and RPBE's 30% and 98%. Always guessing the median measured value would err by 18% and 0.05 eV (44%), so both miss our marks. It was noticed afterwards that one measured descent probably counts from a trap at the step's brink. Counted so, r²SCAN+rVV10's median error falls to 0.10 eV (85%), which still misses. Real steps have kinks, at which descent can be easier. On flat faces, mostly of metals, r²SCAN+rVV10's barriers have a median error of 26% against 87 measurements, which misses our mark of 20%.", "Against 26 measured adsorption energies of metal atoms, nearly all on metals, r²SCAN+rVV10's median error is 26% (0.53 eV; always guessing the measured median gives 15%), and it binds too strongly in 21. That misses our mark of 10%.", "A harder search from other starts, begun on another potential, was made for 7 random cases of this sort (1 slower one had not ended, and may do worse). It changed none of 27 barriers by over 0.03 eV, and 1 more had a value in only one of the searches. Rearranged structures are only met by chance, and it met one over 0.1 eV below the usual search's lowest in none of those cases.", "In 4 random cases at steps, one more layer with a finer k-mesh and more vacuum changed barriers by a mean of 0.02 eV (4% of their mean size) and at most 0.05 eV, and adsorption energies by a mean of 0.01 eV (1% or less of their mean size) and at most 0.01 eV. It changed one case's Ehrlich–Schwoebel barriers by more, from +0.09 to -0.06 eV by a hop, and from -0.07 to -0.16 by exchange. Wider terraces weren't tried. "], "meanings": "An adsorption energy is from the clean slab and the free atom, and is negative where the atom binds. The terrace's hop runs along the step, between the first and second rows behind the edge's own. A barrier for descending counts from the lowest site at the brink, or from the terrace's if the brink has none. An Ehrlich–Schwoebel barrier is the descent's saddle less that of the terrace's hop. In an exchange the adatom takes the place of an atom of the edge, and pushes it out to the step's foot. Exchange on the terrace and along the foot isn't covered, though on some (100) faces it is the terrace's easier move.", "doubts": ["Some of these results are doubtful; see the notes after them."], "energies_eV": {"barrier for hopping on the terrace": {"r²SCAN+rVV10": 0.044, "PBEsol": 0.045, "RPBE": 0.043}, "barrier for hopping along the step's foot": {"r²SCAN+rVV10": 0.455, "PBEsol": 0.385, "RPBE": 0.362}, "barrier for descending by a hop": {"r²SCAN+rVV10": 0.379, "PBEsol": 0.393, "RPBE": 0.381}, "Ehrlich–Schwoebel barrier, by a hop": {"r²SCAN+rVV10": 0.335, "PBEsol": 0.349, "RPBE": 0.338}, "barrier for descending by exchange": {"r²SCAN+rVV10": 0.166, "PBEsol": 0.135, "RPBE": 0.125}, "Ehrlich–Schwoebel barrier, by exchange": {"r²SCAN+rVV10": 0.122, "PBEsol": 0.09, "RPBE": 0.082}, "energy at the step's foot, from the terrace": {"r²SCAN+rVV10": -0.61, "PBEsol": -0.582, "RPBE": -0.45}, "adsorption energy at the step's foot": {"r²SCAN+rVV10": -3.438, "PBEsol": -3.526, "RPBE": -2.89}, "adsorption energy in the rearranged structure": {"r²SCAN+rVV10": -3.91}}, "agreement_between_methods": ["The barrier for hopping along the step's foot spans 0.093 eV among these 3 methods, or 23% of their mean size.", "The adsorption energy at the step's foot spans 0.636 eV among these 3 methods, or 19% of their mean size.", "Of descent by a hop and descent by exchange, descent by exchange is lower in r²SCAN+rVV10, PBEsol and RPBE.", "They agree on the sign of each energy that more than one of them gives."], "rates_per_second": {"about": "At 25, 100, 250 and 400 °C, for crossing one copy of that saddle from the site that its barrier counts from, by transition-state theory with no tunnelling or recrossing. Every method takes r²SCAN+rVV10's prefactors, which treat the adatom alone, on a held slab, as a quantum harmonic oscillator. The prefactors haven't been checked against measurements, and an error of 0.1 eV in a barrier changes a rate 49-fold at 25 °C and 5.6-fold at 400 °C.", "hopping on the terrace": {"prefactor": "3.0e12, 3.0e12, 3.0e12, 3.0e12 (from vibrations of 2.3, 5.9 and 6.8 THz at the site, and 4.8 and 6.7 THz across the saddle)", "note": "The barrier is under 3 kT from 25 °C in r²SCAN+rVV10, PBEsol and RPBE. The motion is then no longer by separate hops, and the rate is only a scale.", "r²SCAN+rVV10": "5.5e11, 7.7e11, 1.1e12, 1.4e12", "PBEsol": "5.3e11, 7.4e11, 1.1e12, 1.4e12", "RPBE": "5.7e11, 7.9e11, 1.2e12, 1.4e12", "fastest_over_slowest": "1.1, 1.1, 1, 1"}, "hopping along the step's foot": {"prefactor": "6.4e12, 6.3e12, 6.2e12, 6.2e12 (from vibrations of 4.9, 5.9 and 6.3 THz at the site, and 4.7 and 6.3 THz across the saddle)", "r²SCAN+rVV10": "1.3e5, 4.5e6, 2.6e8, 2.4e9", "PBEsol": "2.0e6, 4.0e7, 1.2e9, 8.1e9", "RPBE": "4.8e6, 8.1e7, 2.0e9, 1.2e10", "fastest_over_slowest": "37, 18, 7.9, 5"}, "descending by a hop": {"prefactor": "2.9e12, 2.9e12, 2.9e12, 2.9e12 (from vibrations of 2.3, 5.9 and 6.8 THz at the site, and 5.6 and 5.9 THz across the saddle)", "r²SCAN+rVV10": "1.1e6, 2.2e7, 6.4e8, 4.2e9", "PBEsol": "6.6e5, 1.4e7, 4.7e8, 3.3e9", "RPBE": "1.1e6, 2.1e7, 6.1e8, 4.0e9", "fastest_over_slowest": "1.7, 1.5, 1.4, 1.3"}, "descending by exchange": {"prefactor": "3.0e12, 3.0e12, 3.0e12, 3.0e12 (assumed to be that for hopping on the terrace, so these rates may be tenfold off or more)", "note": "The barrier is under 3 kT from 250 °C in PBEsol and RPBE, and from 400 °C in r²SCAN+rVV10. The motion is then no longer by separate hops, and the rate is only a scale.", "r²SCAN+rVV10": "4.7e9, 1.7e10, 7.5e10, 1.7e11", "PBEsol": "1.6e10, 4.5e10, 1.5e11, 2.9e11", "RPBE": "2.3e10, 6.2e10, 1.9e11, 3.5e11", "fastest_over_slowest": "4.9, 3.6, 2.5, 2"}}, "sites_and_saddles_in_r²SCAN+rVV10": {"terrace site": {"nearest_neighbours_A": "1 Al at 2.58, 1 Al at 2.59, 1 Al at 2.88, 1 Al at 3.01", "distance_beyond_the_edge's_row_A": -3.53, "height_over_the_edge's_row_A": 1.94, "most_displaced_atom_of_the_slab": "Al, by 0.28 Å", "adatom's_Hirshfeld_moment_muB": 0.0, "change_in_the_work_function_eV": 0.05, "atoms_around_the_adatom_A": "Al 0.00 0.00 0.00; Al 0.70 1.02 -2.26; Al -0.91 -1.74 -1.68; Al 1.92 -1.45 -1.58; Al -2.10 0.83 -2.00; Al 3.49 0.92 -2.17; Ge 0.61 -3.99 -1.28"}, "saddle on the terrace": {"energy_over_the_terrace_site_eV": 0.044, "nearest_neighbours_A": "1 Al at 2.62, 1 Al at 2.63, 1 Al at 2.74", "distance_beyond_the_edge's_row_A": -3.8, "height_over_the_edge's_row_A": 2.02, "most_displaced_atom_of_the_slab": "Al, by 0.19 Å", "adatom's_Hirshfeld_moment_muB": 0.0, "change_in_the_work_function_eV": 0.06, "adatom's_rough_share_of_the_motion_along_the_path": 0.67, "atoms_around_the_adatom_A": "Al 0.00 0.00 0.00; Al 0.29 -1.95 -1.73; Al -1.22 0.67 -2.23; Al 1.65 0.59 -2.10; Al -2.51 -1.76 -1.67; Al 3.10 -1.80 -1.72; Al 0.25 2.98 -2.65"}, "saddle of the descent by a hop": {"energy_over_the_terrace_site_eV": 0.379, "nearest_neighbours_A": "1 Ge at 2.55, 1 Al at 2.63", "distance_beyond_the_edge's_row_A": 0.89, "height_over_the_edge's_row_A": 1.71, "most_displaced_atom_of_the_slab": "Ge, by 0.28 Å", "adatom's_Hirshfeld_moment_muB": 0.0, "change_in_the_work_function_eV": -0.03, "adatom's_rough_share_of_the_motion_along_the_path": 0.92, "atoms_around_the_adatom_A": "Al 0.00 0.00 0.00; Ge -1.59 0.58 -1.91; Al 1.76 0.53 -1.88; Al 0.12 2.81 -2.30; Al -1.31 -1.60 -3.63; Al 1.50 -1.61 -3.63"}, "saddle of the descent by exchange": {"energy_over_the_terrace_site_eV": 0.166, "nearest_neighbours_A": "1 Al at 2.60, 1 Al at 2.64, 1 Al at 2.81", "distance_beyond_the_edge's_row_A": -1.29, "height_over_the_edge's_row_A": 2.0, "most_displaced_atom_of_the_slab": "Al, by 0.26 Å", "adatom's_Hirshfeld_moment_muB": 0.0, "change_in_the_work_function_eV": 0.06, "adatom's_rough_share_of_the_motion_along_the_path": 0.62, "atoms_around_the_adatom_A": "Al 0.00 0.00 0.00; Al 0.45 -1.89 -1.74; Al -1.16 0.76 -2.24; Al 1.70 0.67 -2.14; Ge -2.49 -1.56 -1.70; Ge 3.26 -1.65 -1.76; Al 0.31 3.09 -2.66"}, "site at the step's foot": {"energy_over_the_terrace_site_eV": -0.61, "nearest_neighbours_A": "1 Al at 2.67, 1 Al at 2.72, 1 Ge at 2.72, 1 Al at 2.73, 1 Al at 2.77", "distance_beyond_the_edge's_row_A": 2.25, "height_over_the_edge's_row_A": -0.06, "most_displaced_atom_of_the_slab": "Al, by 0.19 Å", "adatom's_Hirshfeld_moment_muB": 0.0, "change_in_the_work_function_eV": -0.01, "atoms_around_the_adatom_A": "Al 0.00 0.00 0.00; Al -1.49 2.18 -0.38; Al -1.44 0.10 -2.30; Ge 1.53 2.21 -0.38; Al 1.49 0.09 -2.28; Al 0.04 -2.28 -1.58; Al 0.02 2.49 -2.78; Al -2.80 -2.31 -1.77; Al 2.85 -2.32 -1.78"}, "saddle along the step's foot": {"energy_over_the_terrace_site_eV": -0.155, "nearest_neighbours_A": "1 Al at 2.62, 1 Ge at 2.77, 1 Al at 2.78, 1 Al at 2.79", "distance_beyond_the_edge's_row_A": 2.93, "height_over_the_edge's_row_A": -0.18, "most_displaced_atom_of_the_slab": "Al, by 0.31 Å", "adatom's_Hirshfeld_moment_muB": 0.0, "change_in_the_work_function_eV": 0.0, "adatom's_rough_share_of_the_motion_along_the_path": 0.82, "atoms_around_the_adatom_A": "Al 0.00 0.00 0.00; Al -0.01 0.83 -2.48; Ge -0.01 2.73 -0.41; Al 1.41 -1.64 -1.75; Al -1.43 -1.64 -1.75; Al 2.82 0.76 -2.16; Al -2.85 0.76 -2.16; Al 2.81 2.88 -0.40; Al -2.83 2.88 -0.40"}, "rearranged structure": {"energy_over_the_terrace_site_eV": -1.082, "nearest_neighbours_A": "1 Ge at 2.65, 1 Al at 2.76, 1 Al at 2.78, 3 Al at 2.79, 1 Al at 2.85, 1 Al at 2.89", "distance_beyond_the_edge's_row_A": 0.02, "height_over_the_edge's_row_A": -0.01, "most_displaced_atom_of_the_slab": "Ge, by 2.70 Å, with its neighbours 1 Al at 2.64, 1 Al at 2.65, 2 Al at 2.68, 1 Al at 2.83 Å", "adatom's_Hirshfeld_moment_muB": 0.0, "change_in_the_work_function_eV": 0.04, "atoms_around_the_adatom_A": "Al 0.00 0.00 0.00; Ge 1.46 -2.18 0.41; Al -2.76 0.03 0.02; Al -1.36 0.29 -2.40; Al 1.45 2.33 -0.46; Al -1.37 2.39 -0.46; Al 0.01 -2.10 -1.84; Al 1.46 0.31 -2.42; Al 2.89 0.01 -0.01; Al -2.79 -2.12 -1.75; Al 0.05 2.70 -2.89; Al 2.91 -2.10 -1.84"}}, "clean_surface": {"work_function_eV": {"r²SCAN+rVV10": 4.25, "PBEsol": 4.19, "RPBE": 4.06}}, "free_atom": {"moment_muB": {"r²SCAN+rVV10": 1.0, "PBEsol": 1.0, "RPBE": 1.0}}, "notes_on_the_results": {"doubts": ["The search met a structure in which the atom has gone beneath the surface, or displaced or reacted with its atoms, and which is 0.47 eV lower in r²SCAN+rVV10. So any barriers are those of a metastable adatom. In r²SCAN+rVV10 that structure is the exchange's end."]}, "run_times": ["r²SCAN+rVV10 relaxation of a bulk metal in the DFT code (1 atoms): 7 s on 8 vCPUs (AMD EPYC).", "r²SCAN+rVV10 relaxation of a clean slab (80 atoms): 124 s on 16 vCPUs (AMD EPYC).", "search for sites and paths on the learned potential PET-MAD-S v1.6.0 (81 atoms): 1,358 s on 8 vCPUs (AMD EPYC).", "r²SCAN+rVV10 single points that steer the search in the DFT code, 10 runs (81 atoms): 35 to 282 s each on 16 vCPUs (AMD EPYC, Intel Xeon).", "search for sites and paths on the learned potential PET-MAD-S v1.6.0, corrected to the DFT points so far, 3 runs (81 atoms): 661 to 2,010 s each on 8 vCPUs (AMD EPYC, Intel Xeon).", "r²SCAN+rVV10 points that settle a minimum, and its search for lower states, in the DFT code, 4 runs (81 atoms): 195 to 472 s each on 16 vCPUs (AMD EPYC, Intel Xeon).", "r²SCAN+rVV10 points that settle a saddle, and its search for lower states, in the DFT code, 7 runs (81 atoms): 176 to 756 s each on 16 vCPUs (AMD EPYC, Intel Xeon).", "search for sites and paths on the learned potential PET-MAD-S v1.6.0, corrected to the DFT points so far (81 atoms): 490 s on 16 vCPUs (Intel Xeon).", "r²SCAN+rVV10 single point of a clean slab, with the search for lower states, in the DFT code (80 atoms): 297 s on 16 vCPUs (Intel Xeon).", "r²SCAN+rVV10 states of a free atom in the DFT code (1 atoms): 222 s on 8 vCPUs (AMD EPYC).", "r²SCAN+rVV10 single points for the adatom's vibrations in the DFT code, 5 runs (81 atoms): 92 to 181 s each on 16 vCPUs (AMD EPYC, Intel Xeon).", "PBEsol relaxation of a bulk metal in the DFT code (1 atoms): 5 s on 8 vCPUs (AMD EPYC).", "PBEsol relaxation of a clean slab, 2 runs (80 atoms): 43 to 123 s each on 16 vCPUs (Intel Xeon).", "PBEsol single point of a clean slab, with the search for lower states, in the DFT code (80 atoms): 115 s on 16 vCPUs (AMD EPYC).", "PBEsol states of a free atom in the DFT code (1 atoms): 65 s on 8 vCPUs (AMD EPYC).", "PBEsol points that settle a minimum, and its search for lower states, in the DFT code, 2 runs (81 atoms): 147 to 290 s each on 16 vCPUs (AMD EPYC, Intel Xeon).", "PBEsol points that settle a saddle, and its search for lower states, in the DFT code, 7 runs (81 atoms): 100 to 330 s each on 16 vCPUs (AMD EPYC, Intel Xeon).", "RPBE relaxation of a bulk metal in the DFT code (1 atoms): 6 s on 8 vCPUs (AMD EPYC).", "RPBE relaxation of a clean slab, 2 runs (80 atoms): 63 to 97 s each on 16 vCPUs (AMD EPYC, Intel Xeon).", "RPBE single point of a clean slab, with the search for lower states, in the DFT code (80 atoms): 237 s on 16 vCPUs (Intel Xeon).", "RPBE states of a free atom in the DFT code (1 atoms): 41 s on 8 vCPUs (AMD EPYC).", "RPBE points that settle a minimum, and its search for lower states, in the DFT code, 2 runs (81 atoms): 87 to 94 s each on 16 vCPUs (AMD EPYC).", "RPBE points that settle a saddle, and its search for lower states, in the DFT code, 7 runs (81 atoms): 98 to 472 s each on 16 vCPUs (AMD EPYC, Intel Xeon)."]}